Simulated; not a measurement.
{"formula": "Ga2O3", "space_group": "C2/m", "property": "point defect", "of": {"defect": "Bi on Ga's site", "site": ["Ga", "4i", 0.3413, 0, 0.1855]}, "method": {"name": "HSE06 supercell at one k-point, with the atoms relaxed from where r²SCAN left them after a search in PBEsol, and corrected for its size, with r²SCAN's changes of energy in a larger supercell of 160 atoms", "program": "VASP 6.6.1, with our DFT code for the band gap and the permittivities, and pydefect 0.10.1 for the correction", "known_error": "This sort of defect wasn't checked systematically, but donors' levels deeper than 0.1 eV were 0.3 eV from measured ones on average, and anion vacancies' 0.5 eV; those tests had no larger supercell and no relaxation in the hybrid. This method failed a later check on impurities of many sorts, though it would have passed without the cases in Ge. It missed 11 of 52 measured levels, and we allowed at most a fifth. With each missed one put at a band edge, it was off by 17% of the gap on average, and a guess of mid-gap by 24%. That leaves out 54 more, which it hadn't settled or hadn't been run for. Of the 33 in hosts other than Ge it missed 2, and was off by 9%, against that guess's 24%."}, "notes": ["Only the nearest neighbours are listed, so longer bonds may be left out. An element's sites are numbered in the order in which the structure lists them.", "The remaining notes are on the crystal's structure and ground state.", "The gap in r²SCAN is typically 20 to 30% too narrow, by our tests."], "caution": "Some of these results are doubtful; see the notes after them.", "structure": {"cell": {"a": 12.255, "b": 3.039, "c": 5.808, "beta": 103.81}, "sites": [["Ga", "4i", 0.0905, 0, 0.2948], ["Ga", "4i", 0.3413, 0, 0.1855], ["O", "4i", 0.1642, 0, 0.6092], ["O", "4i", 0.1733, 0, 0.0635], ["O", "4i", 0.4963, 0, 0.7562]], "relaxed_in": "r²SCAN", "starting_structure": "a measured one from the Crystallography Open Database"}, "values": {"host_band_gap_eV": 4.21, "stable_charges": [2, 1, 0], "further_charges_may_be_stable": true, "transition_levels": [{"charges": "+2/+1", "above_valence_band_eV": 1.85, "below_conduction_band_eV": 2.35}, {"charges": "+1/0", "above_valence_band_eV": 2.02, "below_conduction_band_eV": 2.19}], "capture_of_a_carrier": {"charge_before": 1, "captures": "electron", "zero_phonon_line_eV": 2.19, "relaxation_energy_eV": 0.98, "mean_phonon_energy_meV": 75, "huang_rhys_factor": 13.0, "classical_barrier_to_nonradiative_capture_eV": 0.37, "emission_peak_if_radiative_eV": 1.21, "emission_width_at_300_K_eV": 0.67}}, "ground_state": {"method": "r²SCAN", "program": "our DFT code", "energy_above_hull_meV_per_atom": 0, "magnetic_order": "none"}, "notes_on_the_results": {"notes": ["Charges from +2 to 0 were calculated, in a supercell of 80 atoms whose images lie 9.5 Å apart. There, at one mean-value k-point, away from Γ, VASP relaxed 29 defect structures with PBEsol, and then, with r²SCAN, the best at each charge that the defect held. A relaxation stops, often at its first step in the second functional, once it is predicted to gain under 4 meV more in the first or 8 meV in the second, and that gain is counted. One that runs out of steps may have up to 50 meV left. The size correction (after Kumagai and Oba) uses a static permittivity of 10.0 to 12.4 by axis. Each of two sites of Ga had its own search through the charges. The numbers here are for the site Ga2, on which the defect costs least in r²SCAN, to within 0.05 eV, at a charge of 0.", "VASP then relaxed the perfect cell and three of the defect's structures in HSE06, on the same lattice. The perfect cell's atoms moved by up to 0.01 Å, which gained 0.03 eV, and the defect's structures were given the same moves beforehand. The valence-band top is the perfect cell's highest level, moved by r²SCAN's step from its k-point to the true top. The gap of 4.21 eV is HSE06's by our DFT code on r²SCAN's structure, plus the 0.03 eV by which relaxing widened it at the cell's k-point.", "With r²SCAN, VASP also relaxed the states that are stable or nearly so in a larger supercell, of 160 atoms whose images lie 12.2 Å apart, and corrected them likewise. That changed their energies by +0.02 eV at +2, 0.00 eV at +1 and −0.04 eV at 0. HSE06 wasn't run in that cell, and its energies at those charges are given the same changes.", "As the Fermi level rises through the gap, the defect's charge goes from +2 to +1, then 0. (+2/+1) lies 1.85 eV above the valence-band top and 2.35 eV below the conduction-band bottom. (+1/0) lies 2.02 eV above the valence-band top and 2.19 eV below the conduction-band bottom. No negative state was found to be stable in the gap.", "Counting from the valence-band top, the study from r²SCAN's energies, in HSE06's gap of 4.18 eV on r²SCAN's structure, has (+2/+1) at 1.81 eV; (+1/0) at 2.11 eV.", "At a charge of +2, it has 6 O at 2.06 to 2.12 Å, where Ga had 6 O at 1.94 to 2.08 Å. At a charge of +1, with one unpaired electron and 92% of the atoms' spin on one Bi and six O, it has 6 O at 2.15 to 2.24 Å, where Ga had 6 O at 1.94 to 2.08 Å. At a charge of 0, it has 6 O at 2.22 to 2.35 Å, where Ga had 6 O at 1.94 to 2.08 Å.", "The defect's own relaxation in HSE06 gained 0.05 eV at +2, 0.04 eV at +1 and 0.04 eV at 0.", "At a charge of +1 the defect can capture an electron from the conduction-band bottom, which frees 2.19 eV. The atoms then move, by 1.6 amu^½ Å in mass-weighted distance, and give 0.98 eV to phonons, so the emission peaks at 1.21 eV. Of that relaxation, 0.34 eV is the correction for the cell's size, mostly for the ions' polarisation beyond it. The motion and its forces are only those within the cell. By the forces that set off that motion, the phonons' mean energy is 75 meV, and so the Huang–Rhys factor is 13. That makes the band 0.64 eV wide at half its height in the cold, and 0.67 eV at 300 K. The two states' parabolas cross 0.37 eV up, which is the classical barrier to capture without light. Any error in HSE06's gap passes into these energies. Stiff modes rule the phonons' mean energy, so the Huang–Rhys factor is a lower bound. In our one test, HSE06 put the emission of C in GaN 0.6 eV too low.", "Spin–orbit coupling is left out, and could move a level in the 6p shell of Bi by half an eV or more, though hardly one in its 6s shell. No run was made at a negative charge, since the search stops where PBEsol shows no level of the defect's own for more electrons, so such a state isn't ruled out.", "The levels on the other site are only for information, and are from r²SCAN's energies in the first supercell, counted from HSE06's valence-band top. On Ga1 it costs 0.55 eV more in mid-gap, and has (+2/+1) at 1.35 eV; (+1/0) at 2.13 eV.", "The charge +1 is stable by only 0.08 eV, which is within this method's error, so it may not be stable at all. HSE06 often makes so wide a gap too narrow, by a few tenths of an eV or, in the widest, by over 2 eV, so levels may lie further from one edge or both than is given, and one just inside the true gap may be missed.", "The functionals r²SCAN, HSE06 and DD-RSH-CAM agree that this defect can turn positive (a donor level), and that it is stable at a charge of +2, +1 and 0. A level counts here however deep it is, and needn't dope the crystal. Further charges may be stable in each. Of the levels that can be compared, (+2/+1) differs most: r²SCAN, HSE06 and DD-RSH-CAM put it 43%, 44% and 51% of the way up their gaps, and differ by 8% of the gap. These results aren't independent: each hybrid starts from r²SCAN's structures and spins and tries no other charge, and r²SCAN takes HSE06's band edges.", "Across a series of dopants on Ga's site in this crystal, r²SCAN and HSE06 agree on the trend of the levels that both give as values. Among 8 dopants, 25 pairs of those levels have the same charges and lie at least 5% of the gap apart in some functional, and both put 25 of these pairs in the same order. That leaves out any level that one of them doesn't settle, on which they may agree less. On whether a dopant can turn positive, negative, both or neither anywhere in the gap, they agree for 9 of the 10 whose stable charges both give. DD-RSH-CAM has too few of those levels to be compared."]}, "run_times": {"this_property": ["Our DFT code, r²SCAN single point (10 atoms, 96 k-points): 14 s on 4 vCPUs (Intel Xeon).", "Our DFT code, HSE06 single point with band energies (10 atoms, 72 k-points, bands at 5 k-points): 32 s on 16 vCPUs (Intel Xeon).", "Our DFT code, r²SCAN single point with band energies (10 atoms, 200 k-points, bands at 4 k-points): 5 s on 4 vCPUs (Intel Xeon).", "Our DFT code, r²SCAN DFPT Γ-point phonons, permittivity and Born charges with their ground state (10 atoms, 96 k-points, further k-points of its own for the field's response): 20 s on 16 vCPUs (Intel Xeon).", "pydefect, finite-size charge corrections, 20 runs: 2 to 3 s each on 4 vCPUs (AMD EPYC), summing to 51 s.", "Its runs, timed or not, include those on the perfect crystal, and the semilocal search for the defect's structures."]}}